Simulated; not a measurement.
{"formula": "SrCaZnSbAs", "space_group": "Cmc2_1", "property": "band gap", "method": {"name": "HSE06, without phonons or spin–orbit coupling, but for the values that name the coupling", "program": "dft", "known_error": "In our tests on 27 semiconductors to which it gave under 1 eV, HSE06 missed the measured gap by 0.2 eV on average."}, "notes": ["The change that spin–orbit coupling makes to the gap is from HSE06 made self-consistent with it.", "In our tests on 16 gaps under 4 eV, HSE06 with the coupling was 0.2 eV narrower than measured on average, and it can be 1 eV narrower in an ionic crystal."], "structure": {"cell": {"a": 4.376, "b": 16.015, "c": 7.867}, "sites": [["Sr", "4a", 0, 0.0389, 0], ["Ca", "4a", 0, 0.2174, 0.3626], ["Zn", "4a", 0, 0.4057, 0.1552], ["Sb", "4a", 0, 0.4266, 0.7979], ["As", "4a", 0, 0.1714, 0.7247]], "relaxed_in": "r²SCAN+rVV10", "starting_structure": "a calculated one from the Open Quantum Materials Database"}, "values": {"band_gap_eV": 0.94, "gap_type": "direct", "valence_top_at": "Γ", "conduction_bottom_at": "Γ", "least_direct_gap_eV": 0.94, "band_gap_with_spin_orbit_eV": 0.79, "least_direct_gap_with_spin_orbit_eV": 0.79}, "ground_state": {"method": "r²SCAN+rVV10", "program": "dft", "energy_above_hull_meV_per_atom": 73, "band_gap_eV": 0.67, "band_gap_with_spin_orbit_eV": 0.56, "magnetic_order": "none"}, "run_times": {"this_property": ["HSE06 single point with band energies (10 atoms, 48 k-points, bands at 2 k-points): 1.7 min on 16 vCPUs (Intel Xeon).", "HSE06 single point (10 atoms, 36 k-points): 31 s on 16 vCPUs (Intel Xeon).", "HSE06+SOC single point (10 atoms, 36 k-points): 3.6 min on 16 vCPUs (Intel Xeon).", "Together these used 93 vCPU-minutes."]}}